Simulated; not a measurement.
{"property": "adsorption energy", "adsorbate": "MeSH", "adsorbate_name": "methanethiol", "adsorbate_formula": "CH4S", "surface": "bare monoclinic WO₃(001)", "series": ["Adsorption of H2S and the thiols, RSH, on bare monoclinic WO₃(001), changing the group R", "Adsorption of MeSH on bare oxides, changing the oxide"], "definition": "The energy of the slab with one adsorbate, less those of the relaxed clean slab and the free adsorbate, so that a negative one means binding. It has no zero-point, thermal or spin–orbit term.", "method": "Plane-wave PAW DFT, with a dipole correction and Gaussian smearing of 0.01 eV, extrapolated to none. r²SCAN+rVV10 relaxed the slabs at a cutoff of 570 eV with a shifted 2×2 mesh. rev-vdW-DF2, RPBE-D3, HSE06-D3 and ωB97M-V are self-consistent single points on those structures, at 510 eV (570 for ωB97M-V). D3 is the dftd3 library's, with zero damping for RPBE and Becke–Johnson damping for HSE06. The free adsorbate is in a box, at Γ. The DFT code's cutoffs are the middle of a smooth edge, and its single points have its search for lower electronic states. The slab's runs have no spin, and that with the adsorbate was tested for a magnetic state.", "slab": "The slab was cut from the bulk crystal, with 4 layers of octahedra, of which the lowest 2 are held. Half of the outer W keep their upright O. Its back is bare and relaxed. Its cell has 96 O and 32 W, and one adsorbate on one side, which is 0.92 per nm².", "search": "The learned potential PET-MAD with D3 proposed poses from 80 starts and 48 further moves. DFT took a few steps in 10 trials, and went on to relax 5. The search was for the whole molecule, and didn't look for its reactions, whose products may lie much lower. Starts were put in contact, so a barrier may lie between the gas and a structure here.", "known_errors": "Against 25 measured energies of small molecules on bare MgO, TiO₂ and ZnO, r²SCAN+rVV10 passed our check. It missed them by 0.12 eV on average (20% of their mean), always binding too strongly, and changes between like cases by 0.08 eV (23%). The other methods' errors in the energies were 9% in rev-vdW-DF2, 17% in RPBE-D3, 24% in HSE06-D3 and 19% in ωB97M-V. None of those adsorbates had S, so this case counts as unchecked. In 76 adsorptions of molecules on silicon and, less often, its oxide and nitride, mostly weak ones, the mean differences from our values corrected to CCSD(T) were 8% (0.05 eV) for r²SCAN+rVV10, 10% for rev-vdW-DF2, 12% for ωB97M-V, 15% for RPBE-D3 and 17% for HSE06-D3. In 70 random cases, two searches that were at least as thorough as this one differed by over 0.05 eV in five (by up to 1.2 eV, or about 50%), and in a sixth only one of them found a minimum with the molecule whole. So a lower structure is missed in a few per cent or more. In 25 cases, 1.3 to 2 times the area moved the energy by 0.02 eV on average (1%), and 0.19 at most. In 27 cases on nine crystalline faces, a slab half as thick again moved it by 0.01 eV on average (1%) and 0.08 at most, but on rutile TiO₂(110) the thickness moved it by up to 0.3 eV (12%).", "notes": ["The crystal's relaxed lattice is up to 2.5% from the measured one (Acta Cryst. B 25, 1420), and the slab's W planes lie 3 to 4% further apart than in that relaxed crystal."], "adsorption_energy_eV": {"r²SCAN+rVV10": -1.09, "rev-vdW-DF2": -0.93, "RPBE-D3": -0.87, "HSE06-D3": -1.08, "ωB97M-V": -1.02}, "agreement": "The 5 functionals agree on the sign. They span 0.22 eV, or 20% of r²SCAN+rVV10's value.", "log10_of_the_desorption_rate_per_s": {"about": "Only an estimate, which takes the binding energy for the barrier. Its prefactor of 1e15 per second is assumed, and could be off by two or three powers of ten. Each 0.1 eV of error in the energy is about another, and r²SCAN+rVV10 mostly binds too strongly, so the true rate is probably higher, and may lie outside the range. A reaction may come first.", "150 °C": {"r²SCAN+rVV10": 2, "range_over_the_functionals": [2, 5]}, "300 °C": {"r²SCAN+rVV10": 5, "range_over_the_functionals": [5, 7]}}, "in_r²SCAN+rVV10": {"geometry": {"about": "A bond here is a distance within 0.4 Å of the sum of two covalent radii, or 0.3 Å with H.", "binding": "Its S is bonded to 1 W of the surface.", "bonds_to_the_surface": {"adsorbate S (which had bonds to 1 C and 1 H) to surface W (which had bonds to 5 O)": {"ang": [2.8], "bond_index_ICOBI": [0.3]}}, "height_of_its_lowest_S_over_the_outermost_O_ang": 0.45, "its_most_changed_bonds_free_and_adsorbed_ang": {"S–C": [[1.813, 1.81]], "S–H": [[1.342, 1.345]], "C–H": [[1.088, 1.087], [1.088, 1.087], [1.087, 1.087]]}, "angles_free_and_adsorbed_deg": {"at its bonded S": [[97.0], [97.3]]}, "largest_move_in_the_slab_but_for_H_ang": {"O": 0.11}, "shortest_distance_to_its_periodic_images_ang": 7.6}, "parts_of_the_energy_eV": {"straining_the_slab": 0.18, "straining_the_adsorbate": 0.01, "joining_the_two_in_those_shapes": -1.28}, "rVV10's_term_within_the_whole_eV": -0.31, "bader_charges_e": {"net_on_the_adsorbate's_atoms": 0.15, "at_its_closest_bonds_before_and_after": {"adsorbate S (which had bonds to 1 C and 1 H)": [0.02, 0.01], "surface W (which had bonds to 5 O)": [3.13, 3.11]}}, "dipole_of_the_free_adsorbate_debye": 1.59, "shift_of_the_vacuum_level_on_adsorption_eV": -0.61, "vibrations": {"about": "Harmonic and unscaled. The slab is fixed but for atoms bonded to the adsorbate (unless 6.5 or more times as heavy as their partner), so some modes are partly the slab's. The zero-point change is with all of it fixed. The adsorbed list has only modes with over 12% of their kinetic energy on the adsorbate. Modes against the surface are rough, and those under 100 cm⁻¹ aren't listed.", "free_per_cm": [3139, 3135, 3045, 2685, 1483, 1469, 1348, 1098, 976, 801, 710, 241], "adsorbed_per_cm": [3166, 3160, 3058, 2665, 1464, 1458, 1351, 1086, 984, 800, 706, 527, 206, 191, 145, 135, 112], "change_of_zero_point_energy_on_adsorption_eV": 0.07}, "other_relaxed_structures": [{"binding": "No atom of it is within bonding distance of the surface. It donates 1 hydrogen bond.", "energy_from_the_same_zero_eV": -0.33}], "structure": {"about": "In Å, from the slab's nearest atom, with z along the outward normal.", "cell_ang": [[10.416, 0.0, 0.0], [-0.042, 10.416, 0.0], [0.0, 0.0, 37.0]], "adsorbate": ["C -2.82 -0.78 1.14", "S -2.26 -2.35 0.46", "H -3.89 -0.85 1.25", "H -2.35 -0.64 2.12", "H -2.57 0.05 0.48", "H -0.94 -2.09 0.48"], "nearest_atoms_of_the_slab": ["O 0.00 0.00 0.00", "O -5.60 0.34 -0.01", "O -3.81 -0.79 -1.78", "W -2.65 -2.20 -2.31", "O -0.34 -4.85 0.00", "O -1.52 1.53 -1.73", "O -1.20 -1.04 -2.25", "O -4.07 -3.39 -1.75", "O -1.49 -3.68 -2.20", "O -4.09 1.88 -1.70", "O 1.13 -3.31 -1.71", "W 0.03 0.34 -1.66", "W -5.27 0.41 -1.67", "W -0.03 -4.80 -1.66", "O 1.45 -0.81 -2.16"]}}, "orbital_levels_from_the_vacuum_eV": {"about": "A thin slab's edges differ from a thick crystal's, and may be those of either face. An empty level within 1.2 eV of the vacuum is left out.", "r²SCAN+rVV10": {"clean_slab_over_the_whole_zone": {"highest_filled": -8.24, "lowest_empty": -6.9}, "free_adsorbate": {"highest_filled": -5.79}, "clean_slab_on_the_mesh": {"highest_filled": -8.37, "lowest_empty": -6.31}, "with_the_adsorbate_on_the_mesh": {"highest_filled": -7.26, "lowest_empty": -5.7, "shares_of_those_on_the_adsorbate": [0.78, 0.0]}}, "HSE06": {"clean_slab_over_the_whole_zone": {"highest_filled": -8.99, "lowest_empty": -6.78}, "free_adsorbate": {"highest_filled": -6.43}, "clean_slab_on_the_mesh": {"highest_filled": -9.12, "lowest_empty": -6.17}, "with_the_adsorbate_on_the_mesh": {"highest_filled": -7.85, "lowest_empty": -5.56, "shares_of_those_on_the_adsorbate": [0.79, 0.0]}}}, "runs_below": "They are those on the slab with its adsorbate, and any that ran out of memory. The references' had like inputs, and are left out with their warnings. The first steps were stopped after six on purpose, which the DFT code can call a failure.", "run_times": ["search for poses with the learned potential PET-MAD-S 1.6.0 and D3 (134 atoms): 1,665 s on 16 vCPUs (AMD EPYC).", "r²SCAN+rVV10 first steps from several poses in the DFT code, 3 runs (134 atoms): 758 to 3,131 s each on 8 vCPUs (AMD EPYC, Intel Xeon).", "r²SCAN+rVV10 relaxation, 5 runs (134 atoms): 120 to 685 s each on 8 vCPUs (AMD EPYC, Intel Xeon).", "r²SCAN+rVV10 forces at displaced structures, for vibrations, in the DFT code (134 atoms): 5,371 s on 8 vCPUs (Intel Xeon).", "r²SCAN+rVV10 single point, 3 runs (134 atoms): 639 to 1,234 s each on 16 vCPUs (AMD EPYC, Intel Xeon).", "rev-vdW-DF2 and RPBE single points (134 atoms): 144 s on 8 vCPUs (AMD EPYC).", "HSE06 single point (134 atoms): 2,248 s on 16 vCPUs (Intel Xeon).", "run in the DFT code that needed more memory: 5,928 s on 16 vCPUs (Intel Xeon).", "ωB97M-V single point (134 atoms): 1,937 s on 32 vCPUs (AMD EPYC)."]}